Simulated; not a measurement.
{"formula": "Y3Pd5Ga6", "space_group": "Pmmn", "property": "relaxed structure and formation energy", "method": {"name": "r²SCAN", "program": "dft", "known_error": "On alloys and other crystals with few anions or none in our tests, it missed measured formation enthalpies by 0.05 eV per atom and volumes by 1.5% on average. Its competing phases and elements may have used any of our builds. Put on one zero, their energies agreed within 0.13 meV per atom in nine of ten, but about one magnetic run in fifty ended in another state."}, "notes": ["A learned potential took the relaxation's first steps, and DFT finished it. No distortion of lower symmetry was looked for, except any that an order of spins or orbitals brings, so the crystal may be unstable against one.", "The hull is built from a list of measured and predicted phases of these elements, in the same method. Most of those were relaxed by a learned potential and then loosely by DFT, which in a few left the potential's cell as it was.", "In our tests the cohesive energies of 22 transition metals missed by 0.4 eV per atom on average, and a compound carries its elements' errors in proportion.", "The states at the Fermi level are averaged over about 0.1 eV.", "A label such as Y1 counts that element's sites, in the structure's order.", "The formation energy is relative to hcp Y (ferromagnetic in r²SCAN, unlike the real metal; the moments lower that metal by about 40 meV per Y atom), fcc Pd (ferromagnetic in r²SCAN, unlike the real metal; the moments lower that metal by about 10 meV per Pd atom) and α-Ga.", "Our list of phases has no other structure of this formula, so none was compared."], "values": {"formation_energy_eV_per_atom": -0.847, "energy_above_hull_meV_per_atom": 8, "cohesive_energy_eV_per_atom": 4.41, "band_gap_eV": 0.0, "states_at_fermi_level_per_eV_per_atom": 0.46, "unenhanced_sommerfeld_coefficient_mJ_per_K2_per_mol_of_atoms": 1.09, "density_g_per_cm3": 8.05, "volume_Å3_per_atom": 17.92, "magnetic_order": "none", "dimensions_of_bonding": 3, "is_polar": false, "nearest_neighbours_Å": {"Pd–Ga": 2.55, "Y–Pd": 2.96, "Y–Ga": 2.99}, "neighbours": {"Y1": "6 Pd (2 at 2.96 and 4 at 3.14 Å) and 8 Ga (2 at 3.17, 4 at 3.42 and 2 at 3.45 Å)", "Y2": "8 Ga at 2.99 to 3.19 Å and 8 Pd at 3.01 to 3.54 Å", "Pd1": "6 Ga (2 at 2.60, 2 at 2.66 and 2 at 2.90 Å), 2 Pd at 2.80 Å and 4 Y at 3.32 Å", "Pd2": "5 Ga (2 at 2.55, 2 at 2.63 and 1 at 2.67 Å), 2 Pd at 2.80 and 2.96 Å and 4 Y (1 at 2.96, 2 at 3.13 and 1 at 3.53 Å)", "Pd3": "5 Ga (3 at 2.55, 1 at 2.56 and 1 at 2.64 Å) and 4 Y (2 at 3.01 and 2 at 3.14 Å)", "Ga1": "6 Pd (4 at 2.63 and 2 at 2.90 Å), 2 Ga at 2.76 Å and 2 Y at 2.99 Å", "Ga2": "4 Pd (2 at 2.55 and 2 at 2.66 Å), 4 Ga at 2.88 Å and 4 Y (2 at 3.17 and 2 at 3.45 Å)", "Ga3": "4 Pd (2 at 2.55, 1 at 2.60 and 1 at 2.64 Å), 2 Ga at 2.88 Å and 4 Y (2 at 3.06, 1 at 3.12 and 1 at 3.17 Å)", "Ga4": "4 Pd (2 at 2.55, 1 at 2.56 and 1 at 2.67 Å), 1 Ga at 2.76 Å and 5 Y (2 at 3.04, 1 at 3.19 and 2 at 3.42 Å) [2 more Ga at 3.29 Å]"}, "shortest_distances_of_other_pairs_Å": {"Y–Y": 3.84}, "lowest_mixture_of_other_formulas": [{"formula": "YPdGa2", "space_group": "Cmcm", "share_of_atoms": 0.571, "formation_energy_eV_per_atom": -0.857, "structure_is_from": "the Materials Project"}, {"formula": "YPd3Ga2", "space_group": "P6_3/mmc", "share_of_atoms": 0.429, "formation_energy_eV_per_atom": -0.853, "structure_is_from": "Alexandria"}], "energy_above_that_mixture_meV_per_atom": 8}, "structure": {"origin_choice": 2, "cell": {"a": 4.278, "b": 12.707, "c": 9.231}, "sites": [["Y", "2a", 0.25, 0.25, 0.2461], ["Y", "4e", 0.25, 0.552, 0.2522], ["Pd", "2a", 0.25, 0.25, 0.7097], ["Pd", "4e", 0.25, 0.1336, 0.9677], ["Pd", "4e", 0.25, 0.5922, 0.6316], ["Ga", "2b", 0.25, 0.75, 0.0782], ["Ga", "2b", 0.25, 0.75, 0.4608], ["Ga", "4e", 0.25, 0.0988, 0.5195], ["Ga", "4e", 0.25, 0.5719, 0.9079]], "relaxed_in": "r²SCAN", "before_relaxation": {"source": "a calculated one from the Alexandria database", "space_group": "Pmmn", "origin_choice": 2, "cell": {"a": 4.323, "b": 12.823, "c": 9.262}, "sites": [["Y", "2a", 0.25, 0.25, 0.2487], ["Y", "4e", 0.25, 0.5511, 0.2512], ["Pd", "2a", 0.25, 0.25, 0.7108], ["Pd", "4e", 0.25, 0.1329, 0.9693], ["Pd", "4e", 0.25, 0.5932, 0.6302], ["Ga", "2b", 0.25, 0.75, 0.078], ["Ga", "2b", 0.25, 0.75, 0.4573], ["Ga", "4e", 0.25, 0.0981, 0.5219], ["Ga", "4e", 0.25, 0.5717, 0.9062]]}}, "notes_on_the_results": {"notes": ["No lower state came from starting with parallel or opposed spins."]}, "run_times": {"relaxation_and_ground_state": ["The learned potential PET-MAD, first guess at the structure, which DFT may not use (28 atoms): 11 s on 4 vCPUs (Intel Xeon).", "r²SCAN single point (28 atoms, 20 k-points, spin-polarised): 52 s on 4 vCPUs (Intel Xeon).", "r²SCAN single point, 11 runs: from 20 s (28 atoms, 72 k-points, light settings) to 76 s (56 atoms, 36 k-points, spin-polarised, light settings) on 16 vCPUs (Intel Xeon), summing to 8.1 min.", "r²SCAN relaxation, 2 runs (28 atoms): 37 s (192 k-points, 4 steps) and 45 s (72 k-points, 5 steps) on 16 vCPUs (Intel Xeon).", "r²SCAN single point with band energies (28 atoms, 135 k-points, bands at 117 k-points): 68 s on 16 vCPUs (Intel Xeon).", "Together these used 2.9 vCPU-hours."]}}